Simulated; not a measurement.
{"formula": "Fe2Pd3Cu3", "space_group": "Immm", "property": "magnetocrystalline anisotropy and orbital moments", "method": {"name": "r²SCAN with spin–orbit coupling, in the projected form, by second variation, summed by tetrahedra", "program": "dft", "known_error": "On 20 ferromagnetic metals in our tests, given their measured structures and orders, it had the measured easy direction for 16 and the anisotropy constant within a factor of two for 10, but another order can reverse its sign. r²SCAN has no unique form for spins that can tilt. On 60 random magnets with small cells, in the DFT code but with smearing, older PAW data and coarser k-meshes, the spin–orbit part in its multicollinear form, which we trust less, differed from the projected form's by a median of 21%, and had the other sign for 6. In the projected form, second variation came within 10% of self-consistent runs for 56 of the 58 of those that had both."}, "notes": ["The anisotropy field is 2K/M, the magnetic hardness is √(K/μ₀M²), and the bound on the energy product is for a coercivity as large as that field.", "The anisotropy is for 0 K, and includes the dipolar energy. We haven't tested the orbital moments against measurements.", "An element's sites are numbered as they come in the structure.", "The remaining notes are on the crystal's structure and ground state.", "r²SCAN puts the magnetic metals Cr, Fe and Co too low in energy beside many of their compounds, so one that has been made can seem unstable, most of all where that element is among its competing phases.", "r²SCAN can give a metal moments that are too large, or that the real one lacks, and can choose the wrong order."], "caution": "Some of these results are doubtful; see the notes after them.", "values": {"anisotropy_constant_MJ_per_m3": 0.39, "anisotropy_energy_meV_per_magnetic_atom": 0.13, "easy_axis": "b", "hard_axis": "a", "direction_is_clear_of_the_k_point_error": true, "anisotropy_field_T": 1.3, "magnetic_hardness_parameter": 0.95, "bound_on_the_energy_product_kJ_per_m3": 108, "spin_magnetisation_T": 0.74, "orbital_moments_μB": {"spins along b": {"Fe": 0.042, "Pd1": 0.006, "Pd2": 0.028, "Cu2": 0.008}, "spins along c": {"Fe": 0.064, "Pd1": 0.011, "Pd2": 0.018, "Cu2": 0.006}}}, "structure": {"cell": {"a": 3.539, "b": 3.818, "c": 15.436}, "sites": [["Fe", "4i", 0, 0, 0.251], ["Pd", "2a", 0, 0, 0], ["Pd", "4j", 0.5, 0, 0.3711], ["Cu", "2c", 0.5, 0.5, 0], ["Cu", "4j", 0.5, 0, 0.1271]], "relaxed_in": "r²SCAN", "starting_structure": "a calculated one from the Alexandria database"}, "ground_state": {"method": "r²SCAN", "program": "dft", "energy_above_hull_meV_per_atom": 62, "magnetic_order": "ferromagnetic"}, "notes_on_the_results": {"notes": ["Spin–orbit coupling is added to the collinear state by second variation. In r²SCAN the spin moments within atomic spheres are Fe 3.14, Pd1 0.05, Pd2 0.20, Cu2 0.06 μB.", "The easiest direction is b. Spins along c cost 0.127 meV per magnetic atom more, and along a, the hardest, 0.177. The barrier between the first two is K = 0.391 MJ/m³, to within about 0.029 from the k-points and how they are summed.", "In meV per magnetic atom, the energy along c less that along b is made of −0.003 from spin–orbit coupling in second variation with smearing, +0.004 from removing the smearing and +0.126 from the dipolar fields between the atoms (without a sample's shape). Half the change in each element's spin–orbit energy is Fe −0.290, Pd +0.252, Cu +0.028. That splits what two elements cause together equally between them, and would add up to the first part if second order were exact. The shares leave out what removing the smearing adds, so they are at best a rough guide to which element causes the anisotropy.", "Orbital moments are means over a site's atoms, projected on orthogonalised (Löwdin) atomic orbitals, in second variation, and positive where parallel to the atom's spin.", "The elements' parts nearly cancel, so second variation may be far off a self-consistent result.", "The dipolar part is summed over the spin density of the run without spin–orbit coupling. It leaves out each atom's field on itself, taking an atom to be all the points that lie nearest to it. With touching spheres as the atoms, it would be +0.124 meV per magnetic atom, in place of +0.126.", "In its projected form, r²SCAN sees the spin density only along the direction that is being tested, so a tilt of the spins away from that direction has no exchange field.", "The finest k-mesh has 12,960 points. The directions' energies are summed on it by tetrahedra, which have no smearing but converge more slowly with the k-mesh. The density, the spin and orbital moments and the elements' shares have a Gaussian smearing of 0.1 eV. The PAW data and the cutoff, of 561 eV, are the defaults of the DFT code."]}, "run_times": {"this_property": ["r²SCAN single point (8 atoms, 480 k-points, spin-polarised): 36 s on 4 vCPUs (Intel Xeon).", "NumPy and SciPy, dipolar sum over the spin density: 3 s on 4 vCPUs (Intel Xeon).", "r²SCAN single point with force-theorem magnetic anisotropy, continued from the converged state, 2 runs (8 atoms, 480 k-points, spin-polarised): 5.1 min (3,840-point k-mesh for the non-self-consistent bands) and 14 min (12,960-point k-mesh for the non-self-consistent bands) on 4 vCPUs (Intel Xeon).", "Together these used 80 vCPU-minutes."]}}